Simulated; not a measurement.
{"formula": "TlPaS3", "space_group": "R-3", "property": "band gap", "method": {"name": "HSE06, without phonons or spin–orbit coupling, but for the values that name the coupling", "program": "dft", "known_error": "In our three tests on gaps that end in an empty f level, HSE06 without spin–orbit coupling lay 0 to 1.1 eV above the measured optical gap."}, "notes": ["The change that spin–orbit coupling makes to the gap is from HSE06 made self-consistent with it.", "Coordinates of k are in the reciprocal axes of the conventional cell.", "The remaining notes are on the crystal's structure and ground state.", "Few compounds of Pa have been made, so a missing competing phase is likelier than usual."], "values": {"band_gap_eV": 1.88, "gap_type": "indirect", "valence_top_at": "zone-boundary point k = (0, 0, 1.5)", "conduction_bottom_at": "Γ", "least_direct_gap_eV": 1.97, "least_direct_gap_at": "zone-boundary point k = (0, 0, 1.5)", "band_gap_with_spin_orbit_eV": 1.68, "least_direct_gap_with_spin_orbit_eV": 1.75}, "structure": {"cell": {"a": 7.067, "c": 20.502}, "sites": [["Tl", "6c", 0, 0, 0.1357], ["Pa", "6c", 0, 0, 0.3367], ["S", "18f", 0.0064, 0.3999, 0.9262]], "relaxed_in": "r²SCAN+rVV10", "starting_structure": "a calculated one from the Open Quantum Materials Database"}, "ground_state": {"method": "r²SCAN+rVV10", "program": "dft", "energy_above_hull_meV_per_atom": 0, "band_gap_eV": 1.19, "band_gap_with_spin_orbit_eV": 1.04, "magnetic_order": "none"}, "run_times": {"this_property": ["HSE06 single point (10 atoms, 4×4×4 k-mesh): 81 s on 16 vCPUs (Intel Xeon).", "HSE06 single point with band energies (10 atoms, 16 k-points, bands at 2 k-points): 48 s on 16 vCPUs (Intel Xeon).", "HSE06+SOC single point with band energies (10 atoms, 16 k-points, bands at 2 k-points): 3.5 min on 16 vCPUs (Intel Xeon).", "Together these used 91 vCPU-minutes."]}}